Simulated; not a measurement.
{"material": "amorphous SiO₂/largely crystalline HfO₂ with an oxide layer of 50% Lu and 50% Nb, at 3.6×10¹⁴ cations/cm²", "family": "thinner and thicker dipole layers between amorphous silica and largely crystalline hafnia", "design": {"dopant": "Lu", "codopant": "Nb", "share": 50, "cations": 4}, "added_cations_1e14_per_cm2": {"Lu": 1.81, "Nb": 1.81}, "method": "Learned potentials made this structure. NEP89 quenched the two films, and PET-MAD relaxed them, and then, with every mass set to 25 u, melted the middle of the stack at 5000 K, held it at 3200 K for 4.5 ps, cooled it to 1400 K in 9 ps and then to 100 K, and relaxed it. r²SCAN at 500 eV (PAW, Γ point, dipole correction) then relaxed it for up to 12 steps, towards 0.12 eV/Å. Atoms tagged 0 stayed where the potentials put them, and those tagged 2 moved as one body. The undoped stacks' and crystalline oxides' values were calculated beforehand in the DFT code, with the same PAW files. A threshold shift is the vacuum step of a blank, which is the same stack with a layer of HfO₂, less this stack's. The blank's layer has as many cations as this one. What HSE06 adds to the blank is taken from a blank with eight. No cell was tested for whether bonds still join the silica to the hafnia.", "check_against_measurements": "At this dose the method failed its check. With La, Al and Y, mean shifts from the blank were 0.165 V off, where predicting no shift gives 0.166, though the three came out in the measured order. From the stack with no layer, which wasn't the check's zero, they were 0.05 V off. The measured values were interpolated or scaled from other doses, and the other elements and quantities are unchecked at this one. No measured shift was compared for Lu. No measured shift was compared for Nb.", "limits": "There is no silicon channel, gate metal or fixed charge, and the layer was put at the interface by hand. The potentials have no explicit long-range electrostatics. PET-MAD's energies favour large dipoles more than r²SCAN's do, so it probably exaggerates differences between layers. The slab's free faces can set its gap. The melt's height is fixed by an assumed volume for each oxide, which the added thickness mostly repeats.", "note": "This is one small glass. Its step scatters from glass to glass by 0.6 to 1.2 V, depending on the layer, so only the mean of many is a prediction. A state's shares are as the DFT code divides it among the atoms, and another division would give other shares.", "zero_of_the_shifts": "The blank only adds HfO₂ to HfO₂, which should shift nothing, yet its vacuum step lies 0.21 ± 0.05 V from that of the stack with no layer, for an unknown cause. So the zero of these shifts is unsure by about that much, and those from the blank were mostly more negative than the measured ones. This layer's mean shift is negative from the blank and positive from the stack with no layer, so the calculation doesn't show which way it moves a threshold.", "threshold_shift_of_all_cells_V": {"mean": -0.045, "standard_error": 0.076, "cells": 127, "mean_from_the_stack_with_no_layer": 0.175}, "r2SCAN": {"vacuum_step_hafnia_less_silica_eV": -1.37, "slab_gap_eV": 3.292, "highest_filled_state_shares": {"O": 0.96, "Si": 0.0, "Hf": 0.04, "Nb": 0.0, "Lu": 0.0}, "lowest_empty_state_shares": {"O": 0.32, "Si": 0.0, "Hf": 0.07, "Nb": 0.6, "Lu": 0.0}, "threshold_shift_V": -0.162, "largest_force_left_eV_per_angstrom": 0.108, "dopants": {"Lu": {"effective_coordination_number": 4.89, "oxygen_bond_angstrom": 2.155, "share_of_its_oxygens_on_Si": 0.6, "share_of_its_oxygens_on_Hf": 0.6}, "Nb": {"effective_coordination_number": 4.19, "oxygen_bond_angstrom": 1.905, "share_of_its_oxygens_on_Si": 0.11, "share_of_its_oxygens_on_Hf": 0.89}}, "Si_O_Si_bridges": 43, "oxygens_on_one_Si": 10, "O_O_bonds": 0}, "structure_from_the_learned_potentials": {"cell_angstrom": [10.5, 10.5, 28.0], "elements": "O O O O O O Si O Si Si Si O O O O O Si Si Si O O O O O O Si Si Si O O O Si O O O O Si O O O O Si O O O O Si Si O O Si Si O O Si O O O O O Si Si Si Si O O O Si O O O Si O O Hf O O Hf Hf Hf O O O Hf O O O O Hf O O O Hf O O Hf O O O O Hf O Hf O O Hf O O O O O O Hf Hf Hf O Hf Hf O O O Hf Hf O Hf O O O Hf O Hf O O O O O O O O Hf Hf O O Hf Nb O O O Lu O Lu Nb O O O O", "tags": "010001100100101110101101100111011110100001101111011100001100000110101010222211121121122122122121222111221222211122111111122211121211212121222211111111111111", "positions_angstrom": [[2.609, 7.785, 8.233], [6.957, 5.191, 11.959], [5.663, 5.964, 8.45], [4.306, 8.141, 6.284], [8.296, 1.01, 6.121], [7.589, 7.771, 12.041], [6.811, 9.245, 11.994], [8.242, 5.737, 7.445], [5.286, 4.387, 8.384], [9.911, 4.149, 11.152], [10.488, 8.053, 6.399], [6.395, 3.799, 7.374], [3.736, 2.81, 11.827], [2.153, 3.563, 5.665], [5.263, 3.845, 9.883], [1.425, 9.474, 9.803], [3.2, 1.53, 12.708], [8.825, 5.439, 5.958], [1.268, 8.034, 9.115], [3.838, 4.085, 7.722], [4.896, 1.248, 10.097], [0.841, 4.721, 11.736], [0.274, 1.742, 5.954], [7.79, 10.249, 12.743], [3.869, 8.792, 15.316], [6.728, 1.001, 6.451], [0.624, 3.317, 6.199], [1.104, 7.9, 13.689], [7.57, 6.93, 9.748], [0.009, 0.68, 11.282], [6.477, 1.127, 8.079], [5.767, 0.175, 9.267], [2.623, 0.473, 11.614], [6.508, 9.782, 10.447], [6.412, 2.609, 11.81], [6.797, 8.0, 7.469], [0.21, 2.294, 8.747], [1.538, 8.068, 5.881], [9.853, 0.628, 8.149], [2.889, 5.972, 6.209], [6.051, 10.086, 6.028], [0.898, 6.365, 11.794], [1.525, 1.604, 9.385], [4.785, 4.361, 5.305], [5.285, 10.449, 17.177], [1.937, 1.877, 13.728], [5.052, 2.629, 10.905], [1.392, 0.411, 10.541], [9.567, 6.902, 5.661], [9.919, 3.165, 9.877], [5.2, 8.391, 14.382], [7.804, 6.402, 11.234], [9.976, 4.324, 5.629], [4.895, 9.647, 8.349], [7.15, 6.618, 8.262], [6.222, 2.207, 5.468], [10.298, 6.972, 13.016], [0.981, 6.954, 10.301], [7.487, 4.775, 5.196], [0.604, 3.731, 7.753], [3.409, 4.463, 6.188], [5.507, 8.925, 7.031], [6.265, 3.812, 5.754], [7.387, 3.69, 12.48], [2.117, 7.151, 12.61], [0.049, 7.833, 8.05], [8.962, 3.355, 12.208], [2.859, 7.511, 6.649], [9.23, 5.628, 10.984], [9.984, 9.557, 6.05], [5.433, 8.953, 12.871], [9.77, 0.587, 6.542], [8.843, 3.591, 20.79], [1.85, 8.842, 20.797], [7.094, 10.256, 21.276], [3.594, 1.196, 22.805], [0.227, 7.783, 18.656], [5.356, 1.238, 18.821], [7.154, 9.828, 16.78], [5.345, 2.343, 22.378], [0.106, 5.28, 19.137], [6.975, 4.078, 16.588], [3.599, 8.887, 22.756], [3.289, 9.827, 17.188], [7.204, 5.509, 19.111], [1.847, 6.12, 20.988], [7.096, 6.446, 22.8], [10.292, 0.157, 19.148], [7.095, 5.005, 21.274], [1.846, 3.592, 20.793], [7.293, 3.637, 14.093], [5.348, 3.589, 20.792], [3.595, 10.255, 21.279], [8.164, 8.435, 17.958], [8.845, 8.84, 20.794], [6.041, 5.16, 15.104], [0.097, 6.446, 22.802], [5.344, 0.868, 20.99], [7.096, 1.197, 22.8], [9.915, 1.54, 14.849], [0.157, 4.421, 17.196], [9.3, 2.952, 17.582], [8.844, 2.343, 22.375], [3.597, 3.638, 22.75], [9.424, 8.374, 15.713], [1.848, 7.591, 22.38], [1.846, 0.87, 20.989], [0.095, 1.198, 22.803], [3.597, 6.444, 22.801], [6.886, 1.346, 15.676], [5.038, 5.715, 16.802], [4.731, 2.681, 17.555], [0.096, 10.257, 21.278], [3.596, 5.005, 21.274], [8.836, 6.786, 18.888], [6.493, 8.783, 15.283], [8.358, 2.78, 15.713], [4.929, 1.947, 15.425], [6.902, 2.618, 18.919], [0.802, 9.451, 13.673], [3.666, 5.3, 19.166], [5.346, 7.592, 22.376], [1.846, 2.343, 22.378], [0.095, 8.888, 22.753], [5.629, 4.441, 18.262], [1.284, 2.814, 16.518], [4.66, 3.772, 14.805], [8.845, 0.867, 20.988], [2.006, 6.491, 18.845], [5.344, 8.84, 20.791], [10.158, 9.387, 17.609], [7.097, 0.117, 19.068], [5.346, 6.117, 20.985], [8.814, 0.453, 17.105], [7.093, 8.889, 22.75], [2.942, 7.897, 17.71], [7.096, 3.64, 22.752], [3.604, 0.112, 19.046], [0.093, 3.639, 22.749], [0.095, 5.007, 21.275], [8.846, 7.592, 22.379], [8.846, 6.119, 20.988], [1.245, 10.198, 16.632], [8.652, 1.551, 18.916], [9.446, 6.596, 15.171], [4.433, 1.114, 13.662], [9.814, 4.481, 15.334], [3.193, 1.019, 15.979], [3.245, 6.694, 15.893], [4.937, 6.759, 14.355], [9.719, 0.25, 13.078], [1.308, 1.383, 15.46], [9.31, 6.08, 17.064], [1.86, 5.497, 17.129], [1.23, 7.131, 15.106], [7.766, 6.314, 14.632]]}, "structure_after_r2SCAN": {"cell_angstrom": [10.5, 10.5, 28.0], "elements": "O O O O O O Si O Si Si Si O O O O O Si Si Si O O O O O O Si Si Si O O O Si O O O O Si O O O O Si O O O O Si Si O O Si Si O O Si O O O O O Si Si Si Si O O O Si O O O Si O O Hf O O Hf Hf Hf O O O Hf O O O O Hf O O O Hf O O Hf O O O O Hf O Hf O O Hf O O O O O O Hf Hf Hf O Hf Hf O O O Hf Hf O Hf O O O Hf O Hf O O O O O O O O Hf Hf O O Hf Nb O O O Lu O Lu Nb O O O O", "tags": "010001100100101110101101100111011110100001101111011100001100000110101010222211121121122122122121222111221222211122111111122211121211212121222211111111111111", "positions_angstrom": [[2.609, 7.785, 8.233], [7.022, 5.19, 11.935], [5.663, 5.964, 8.45], [4.306, 8.141, 6.284], [8.296, 1.01, 6.121], [7.685, 7.782, 12.004], [6.893, 9.247, 11.936], [8.242, 5.737, 7.445], [5.286, 4.387, 8.384], [9.97, 4.128, 11.119], [10.488, 8.053, 6.399], [6.395, 3.799, 7.374], [3.782, 2.808, 11.8], [2.153, 3.563, 5.665], [5.292, 3.836, 9.871], [1.408, 9.461, 9.8], [3.248, 1.514, 12.656], [8.825, 5.439, 5.958], [1.272, 8.028, 9.103], [3.838, 4.085, 7.722], [4.935, 1.22, 10.11], [0.909, 4.686, 11.689], [0.274, 1.742, 5.954], [7.855, 10.27, 12.681], [3.925, 8.812, 15.215], [6.728, 1.001, 6.451], [0.624, 3.317, 6.199], [1.177, 7.885, 13.59], [7.602, 6.912, 9.734], [0.066, 0.754, 11.227], [6.477, 1.127, 8.079], [5.794, 0.162, 9.258], [2.679, 0.468, 11.548], [6.588, 9.765, 10.388], [6.475, 2.606, 11.76], [6.797, 8.0, 7.469], [0.229, 2.272, 8.723], [1.538, 8.068, 5.881], [9.853, 0.628, 8.149], [2.889, 5.972, 6.209], [6.051, 10.086, 6.028], [0.968, 6.329, 11.737], [1.574, 1.589, 9.311], [4.785, 4.361, 5.305], [5.318, 10.489, 17.06], [1.984, 1.88, 13.659], [5.1, 2.616, 10.886], [1.437, 0.42, 10.489], [9.567, 6.902, 5.661], [9.946, 3.139, 9.855], [5.26, 8.402, 14.295], [7.874, 6.398, 11.214], [9.976, 4.324, 5.629], [4.895, 9.647, 8.349], [7.15, 6.618, 8.262], [6.222, 2.207, 5.468], [10.372, 6.963, 12.925], [1.018, 6.916, 10.252], [7.487, 4.775, 5.196], [0.604, 3.731, 7.753], [3.409, 4.463, 6.188], [5.507, 8.925, 7.031], [6.265, 3.812, 5.754], [7.45, 3.683, 12.429], [2.199, 7.104, 12.543], [0.049, 7.833, 8.05], [9.023, 3.342, 12.184], [2.859, 7.511, 6.649], [9.286, 5.606, 10.952], [9.984, 9.557, 6.05], [5.502, 8.966, 12.788], [9.77, 0.587, 6.542], [8.873, 3.568, 20.669], [1.88, 8.819, 20.676], [7.124, 10.232, 21.154], [3.624, 1.173, 22.683], [0.255, 7.808, 18.566], [5.382, 1.25, 18.719], [7.193, 9.858, 16.694], [5.375, 2.32, 22.257], [0.14, 5.297, 19.034], [7.015, 4.096, 16.502], [3.629, 8.864, 22.634], [3.336, 9.843, 17.064], [7.23, 5.525, 19.002], [1.877, 6.097, 20.866], [7.126, 6.423, 22.678], [10.333, 0.163, 19.042], [7.125, 4.982, 21.153], [1.876, 3.569, 20.672], [7.343, 3.629, 14.037], [5.378, 3.566, 20.67], [3.625, 10.232, 21.158], [8.206, 8.452, 17.854], [8.875, 8.816, 20.672], [6.094, 5.171, 15.005], [0.127, 6.423, 22.68], [5.374, 0.845, 20.868], [7.126, 1.174, 22.679], [9.976, 1.565, 14.787], [0.198, 4.451, 17.108], [9.356, 2.97, 17.5], [8.874, 2.32, 22.254], [3.627, 3.614, 22.628], [9.469, 8.398, 15.608], [1.878, 7.568, 22.258], [1.876, 0.846, 20.868], [0.125, 1.174, 22.681], [3.627, 6.421, 22.679], [6.94, 1.359, 15.603], [5.086, 5.738, 16.696], [4.77, 2.707, 17.461], [0.126, 10.233, 21.157], [3.626, 4.982, 21.152], [8.866, 6.81, 18.789], [6.543, 8.78, 15.209], [8.41, 2.793, 15.644], [4.989, 1.972, 15.347], [6.945, 2.616, 18.812], [0.888, 9.436, 13.541], [3.699, 5.316, 19.055], [5.376, 7.569, 22.254], [1.876, 2.319, 22.256], [0.125, 8.865, 22.632], [5.655, 4.47, 18.156], [1.362, 2.862, 16.468], [4.715, 3.784, 14.699], [8.876, 0.844, 20.866], [2.035, 6.527, 18.743], [5.374, 8.817, 20.669], [10.2, 9.403, 17.502], [7.124, 0.119, 18.953], [5.376, 6.094, 20.864], [8.865, 0.466, 17.007], [7.123, 8.865, 22.629], [2.988, 7.922, 17.61], [7.126, 3.616, 22.63], [3.643, 0.107, 18.932], [0.123, 3.616, 22.627], [0.125, 4.984, 21.154], [8.876, 7.569, 22.257], [8.876, 6.096, 20.866], [1.29, 10.227, 16.528], [8.688, 1.566, 18.819], [9.495, 6.617, 15.08], [4.479, 1.091, 13.607], [9.86, 4.508, 15.249], [3.242, 1.06, 15.904], [3.297, 6.702, 15.799], [4.996, 6.773, 14.259], [9.794, 0.256, 13.024], [1.365, 1.435, 15.406], [9.356, 6.114, 16.973], [1.891, 5.541, 17.03], [1.28, 7.152, 15.023], [7.827, 6.318, 14.525]]}, "run_times": ["melt and quench of 2 cells with the learned potential PET-MAD, 64 runs (156 atoms): 2,317 to 8,830 s each on 4 vCPUs (AMD EPYC, Intel Xeon).", "r²SCAN relaxation, 128 runs (156 atoms): 82 to 700 s each on 16 vCPUs (AMD EPYC, Intel Xeon).", "HSE06 single point, 4 runs (156 atoms): 394 to 645 s each on 16 vCPUs (AMD EPYC, Intel Xeon)."]}